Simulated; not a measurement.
{"formula": "CaPuIrO6", "space_group": "P-31c", "property": "relaxed structure and formation energy", "method": {"name": "r²SCAN", "program": "dft", "known_error": "On compounds of Pa to Cm in our tests, with or without rVV10, it missed over 50 measured formation enthalpies by 0.07 to 0.08 eV per atom and 147 volumes by 2.2% on average."}, "notes": ["A learned potential took the relaxation's first steps, and DFT finished it. No distortion of lower symmetry was looked for, except any that an order of spins or orbitals brings, so the crystal may be unstable against one.", "The values with spin–orbit coupling rest on a further run, with no atom moved and the spins started along c. All the others leave it out. With Pa to Cm we haven't tested the coupling's effect on the formation energy against measurement, and it can differ much between functionals and between programs.", "The hull is built from a list of measured and predicted phases of these elements, in the same method. Most of those were relaxed by a learned potential and then loosely by DFT, which in a few left the potential's cell as it was.", "In our tests the cohesive energies of 22 transition metals missed by 0.4 eV per atom on average, and a compound carries its elements' errors in proportion.", "In our tests the cohesive energies of Th to Cm missed by up to 1 eV per atom.", "The density takes Pu's mass number as 244.", "Our list of phases has no other structure of this formula, so none was compared.", "A partly filled 5f shell has several states in r²SCAN, and a calculation can end in one that is up to 0.1 eV per atom above the lowest, with another gap and another ranking of the magnetic orders.", "The moments on plutonium are the spins alone, without the orbital moment, which opposes the spin and is usually as large or larger. The real moments on plutonium, and their order, may be quite different, or they may vanish.", "Plutonium has no stable isotope, so this crystal is radioactive.", "With spin–orbit coupling a gap in r²SCAN is usually too narrow, so it needn't be nearer the real one than the gap without.", "The magnetic orders were compared without spin–orbit coupling, which is strong on Ir, and can change which is lowest.", "r²SCAN can choose the wrong magnetic order, or give one to a crystal that really has none."], "structure": {"cell": {"a": 5.299, "c": 10.197}, "sites": [["Ca", "2b", 0, 0, 0], ["Pu", "2c", "1/3", "2/3", 0.25], ["Ir", "2d", "2/3", "1/3", 0.25], ["O", "12i", 0.0203, 0.3636, 0.6411]], "relaxed_in": "r²SCAN", "before_relaxation": {"source": "a calculated one from the Alexandria database", "space_group": "P-31c", "cell": {"a": 5.229, "c": 10.643}, "sites": [["Ca", "2b", 0, 0, 0], ["Pu", "2c", "1/3", "2/3", 0.25], ["Ir", "2d", "2/3", "1/3", 0.25], ["O", "12i", 0.0089, 0.3546, 0.6419]]}}, "values": {"formation_energy_eV_per_atom": -2.229, "energy_above_hull_meV_per_atom": 85, "cohesive_energy_eV_per_atom": 5.51, "band_gap_eV": 0.19, "gap_is_direct": false, "least_direct_gap_eV": 0.26, "density_g_per_cm3": 7.66, "volume_Å3_per_atom": 13.78, "magnetic_order": "antiferromagnetic", "kind_of_order_is_decided_in_this_method": true, "net_moment_μB_per_formula_unit": 0.0, "formation_energy_with_spin_orbit_eV_per_atom": -2.281, "band_gap_with_spin_orbit_eV": 0.0, "dimensions_of_bonding": 3, "is_polar": false, "nearest_neighbours_Å": {"Ir–O": 1.97, "Pu–O": 2.11, "Ca–O": 2.36}, "neighbours": {"Ca": "6 O at 2.36 Å [CaO₆ octahedron, angles 87 to 93°]", "Pu": "6 O at 2.11 Å [PuO₆ octahedron, angles 80 to 95°]", "Ir": "6 O at 1.97 Å [IrO₆ octahedron]", "O": "1 Ir at 1.97 Å, 1 Pu at 2.11 Å and 1 Ca at 2.36 Å"}, "shortest_distances_of_other_pairs_Å": {"Pu–Ir": 3.06, "Ca–Pu": 3.98, "Ca–Ir": 3.98}, "lowest_mixture_of_other_formulas": [{"formula": "CaPu3O8", "space_group": "Cmmm", "share_of_atoms": 0.444, "formation_energy_eV_per_atom": -3.32, "structure_is_by_analogy": true}, {"formula": "Ca2Ir2O7", "space_group": "Fd-3m", "share_of_atoms": 0.407, "formation_energy_eV_per_atom": -1.795, "structure_is_from": "Alexandria"}, {"formula": "IrO2", "space_group": "P4_2/mnm", "share_of_atoms": 0.111, "formation_energy_eV_per_atom": -0.949, "structure_is_from": "the Materials Project"}, {"formula": "O2", "space_group": "C2/m", "share_of_atoms": 0.037, "formation_energy_eV_per_atom": -0.028, "structure_is_from": "the Materials Project"}], "energy_above_that_mixture_meV_per_atom": 85}, "notes_on_the_results": {"notes": ["Through its 6 O, Ca shares corners with 6 Pu and 6 Ir. Through its 6 O, Pu shares edges with 3 Ir, and corners with 6 Ca. Through its 6 O, Ir shares edges with 3 Pu, and corners with 6 Ca.", "The formation energy is relative to fcc Ca, distorted δ-Pu (not its usual form, antiferromagnetic in r²SCAN, unlike the real metal), fcc Ir and O₂ molecules.", "The band gap is indirect, from a point near k = (0.66, −0.33, 0.47) to M. The least direct gap lies at a point near k = (0.33, 0.33, 0.47). r²SCAN puts the filled 5f levels of plutonium too high and the empty ones too low, so the real gap may be much wider than r²SCAN's, as it was by 1.5 to 2 eV in our tests of three dioxides. Here k is in the reciprocal axes of the conventional cell.", "With spin–orbit coupling it has no gap, as the valence and conduction bands overlap by at least 0.06 eV."]}, "run_times": {"relaxation_and_ground_state": ["The learned potential PET-OMat, first guess at the structure, which DFT may not use (18 atoms): 11 s on 4 vCPUs (AMD EPYC).", "r²SCAN single point, 10 runs (18 atoms): from 18 s (75 k-points, light settings) to 81 s (75 k-points, spin-polarised, light settings) on 4 vCPUs (Intel Xeon), summing to 9.2 min.", "r²SCAN single point, 25 runs (spin-polarised): from 18 s (18 atoms, 75 k-points, light settings) to 11 min (36 atoms, 48 k-points, light settings) on 16 vCPUs, summing to 55 min.", "r²SCAN relaxation, 3 runs (spin-polarised): from 1.8 min (18 atoms, 108 k-points, 12 steps) to 17 min (36 atoms, 80 k-points, 9 steps) on 16 vCPUs (Intel Xeon), summing to 27 min.", "r²SCAN single point with band energies, 3 runs (18 atoms, 196 k-points, spin-polarised): from 25 s (bands at 24 k-points) to 63 s (bands at 26 k-points) on 16 vCPUs, summing to 2.0 min.", "r²SCAN single point with band energies (18 atoms, 75 k-points, bands at 11 k-points, spin-polarised): 1.9 min on 4 vCPUs (Intel Xeon).", "r²SCAN+SOC single point with band energies (18 atoms, 75 k-points, bands at 11 k-points): 6.2 min on 16 vCPUs (Intel Xeon).", "Together these used 25 vCPU-hours."]}}